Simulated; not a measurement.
{"formula": "RaCrP2O7", "space_group": "P-1", "property": "magnetic ground state among collinear orders", "method": {"name": "r²SCAN+U (U = 1 eV on Cr)", "program": "dft", "known_error": "On oxides and halides with a U in our tests, it told rightly whether a magnet has a net moment or is an antiferromagnet in 158 of 184, missed measured ordered moments by 0.3 μB on average, and gave an order to 10 of 11 that really have none."}, "notes": ["The moments are spins alone, and a site's is that within a sphere whose radius is about 0.4 of its atom's shortest bond.", "The values with spin–orbit coupling rest on a further run, with no atom moved and the spins started along c. All the others leave it out.", "Nearly all the compounds of Ra from which the hull is built are copies of like elements' compounds, so a missing competing phase is likelier than usual.", "In our tests on oxides, the gap in r²SCAN with a U missed measured ones by 0.5 eV on average, and was about as often too wide as too narrow."], "caution": "Some of these results are doubtful; see the notes after them.", "values": {"magnetic_order": "antiferromagnetic", "kind_of_order_is_decided_in_this_method": true, "net_moment_μB_per_formula_unit": 0.0, "site_moments_μB": {"Cr": [3.11, -3.11]}, "with_spin_orbit": {"sizes_of_spin_moments_μB": {"Cr": 3.11}}, "without_it_on_the_same_k_points": {"sizes_of_spin_moments_μB": {"Cr": 3.11}}, "list_of_orders": [{"order": "the ground state's order (spins opposed in all of the Cr–Cr pairs at 3.60 Å, none at 4.44 Å, all at 5.76 Å and none at 6.41 Å)", "energy_meV_per_magnetic_atom": -0.9}, {"order": "spins opposed in all of the Cr–Cr pairs at 3.60 Å, none at 4.44 Å, none at 5.76 Å and all at 6.41 Å", "energy_meV_per_magnetic_atom": -0.9}, {"order": "spins opposed in all of the Cr–Cr pairs at 3.60 Å, none at 4.44 Å, all at 5.76 Å and all at 6.41 Å", "energy_meV_per_magnetic_atom": -0.9}, {"order": "spins opposed in all of the Cr–Cr pairs at 3.60 Å, none at 4.44 Å, none at 5.76 Å and none at 6.41 Å", "energy_meV_per_magnetic_atom": -0.9}, {"order": "parallel spins", "energy_meV_per_magnetic_atom": 0}]}, "structure": {"cell": {"a": 5.379, "b": 7.496, "c": 7.758, "alpha": 103.33, "beta": 90.35, "gamma": 93.69}, "sites": [["Ra", "2i", 0.2201, 0.2721, 0.4262], ["Cr", "2i", 0.2038, 0.1453, 0.9003], ["P", "2i", 0.2778, 0.6853, 0.9042], ["P", "2i", 0.2869, 0.7635, 0.2823], ["O", "2i", 0.0725, 0.8221, 0.9136], ["O", "2i", 0.0639, 0.8841, 0.2954], ["O", "2i", 0.2333, 0.5183, 0.7576], ["O", "2i", 0.2645, 0.6217, 0.091], ["O", "2i", 0.2773, 0.6529, 0.4219], ["O", "2i", 0.4673, 0.1201, 0.71], ["O", "2i", 0.4651, 0.2149, 0.0967]], "relaxed_in": "r²SCAN+U (U = 1 eV on Cr)", "starting_structure": "a guess, made by putting other elements into another crystal's structure, with its cell estimated from like compounds, by learned potentials and a fit to DFT's volumes"}, "ground_state": {"method": "r²SCAN+U", "program": "dft", "energy_above_hull_meV_per_atom": 0}, "notes_on_the_results": {"notes": ["By their coarse meshes of k-points, the list's energies can be several meV off.", "The lowest orders that were compared lie within 1 meV per magnetic atom of each other, so in this method the crystal would order only below about 10 K, if at all, unless other pairs of spins couple more strongly.", "Spins are opposed in all of the Cr–Cr pairs at 3.60 Å and in none at 4.44 Å. The spins form (1 0 −1) layers 1.7 to 2.7 Å apart, two up and two down.", "This is the lowest state found from 16 collinear starts. The list's distances and energies, per Cr, are from rougher runs with fewer k-points, on the structure relaxed from parallel spins. With the full k-points, and relaxed only where that promised a gain, this state lies 0.9 meV per Cr below parallel spins. Relaxing this order promised next to no gain, so its structure is the one to which the parallel start relaxed. The list leaves out further states, from −0.8 up.", "The electrons with a U may settle in several states, and this is the lowest that a search found in this cell."]}}